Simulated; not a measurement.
{"step": "Al(C2H5)3* + NiCl2* → Al(C2H5)3Cl* + NiCl*", "face": "NiAl(100)", "about": "Part of a network of reactions for the thermal atomic layer deposition of NiAl on itself. The slab was cut from the crystal at rev-vdW-DF2's lattice (a = 2.881 Å), and is 8.6 Å thick, with its lowest 57% of atoms held and Al outermost. In rev-vdW-DF2 its surface energy is 26% above that of the lowest face that was tried, (110), at chemical potentials midway between those of the film's equilibria with its two neighbouring solids. In rev-vdW-DF2's tests of this slab with Cl, CO and an adatom, a finer k-mesh than the energies' moved an energy of adsorption by up to 0.02 eV (1.4%), a wider cell (where the site was the same) by 0.007 eV (0.4%), and more held layers by 0.03 eV (1.9%), where the percentages are of those energies' mean size.", "method": "Plane-wave PAW DFT in our DFT code. rev-vdW-DF2 made the structures and vibrations, from starts that learned potentials proposed, and r²SCAN+rVV10, optB88-vdW and RPBE are single points on those structures. optB88-vdW is close kin to rev-vdW-DF2, so their agreement shows little, and RPBE has no dispersion, so it binds large fragments too weakly. A star marks what is adsorbed. Each fragment is alone in its cell on a clean face, where a film that grows is crowded and rough. Energies are electronic, with no zero-point energy unless they say so. The slab is Al72Ni54, with its lowest 72 atoms held, in a cell of 1.49 nm² by 27.5 Å, with a dipole correction. Its k-mesh is 2×2 shifted for structures and 3×3 shifted for energies, which are extrapolated from a Gaussian smearing of 0.2 eV. Each energy had a search for lower electronic states. rev-vdW-DF2's also tested for a magnet, and the other methods have spin only where it found one. Wavenumbers are with the slab held still, so by the reduced mass the stretch of a bond to one of its atoms is too low, by up to about half where that atom is much the lighter. Reactants and products are each at their lowest found, and apart, from runs that aren't among those timed here. For a metal complex that any cycle doses, a whole silane, H2, O2, O3 and N2O, that is only among the forms in which it lands from the gas. Atoms count as bonded within 1.22 times the sum of their covalent radii plus 0.1 Å, and hollows of different stacking aren't told apart.", "search": "The learned potential PET-MAD began 36 scans and 80 guesses with the bonds half made, and refined the lowest. Another learned potential climbed from 32 copies of the lowest tops. DFT tried 3 of the lowest paths, and a lower one may exist. Moves between sites and conformers are taken to be faster than the step. One calculator jumped between all these structures, which is the likely cause of any warning on its trajectory's energy.", "known_errors": ["Against 15 barriers of small molecules on Ru, Rh, Ir and NiAl, derived from measurements (three are those of functionals that match molecular beams, one of them RPBE), the mean absolute error was 0.41 eV (46% of the mean size) in rev-vdW-DF2, 0.50 (55%) in r²SCAN+rVV10, 0.35 (39%) in optB88-vdW and 0.16 (18%) in RPBE. On average rev-vdW-DF2 put the 7 from the gas 0.56 eV (77%) too low, the 5 splittings on the surface 0.29 eV (31%) too low and the 3 recombinations 0.28 eV (22%) too high. In rev-vdW-DF2, 29 differences between them of over 0.2 eV (0.87 on average) were 58% off, and 86% had the right sign. So rev-vdW-DF2 missed our pass mark (0.2 eV and 25%, with differences under 50% off and 85% right in sign). RPBE met it. Trends between faces are barely tested. No measured case had a halogen, a precursor or a large ligand, or was on Mo or a silicide.", "In all 26 whole reactions that were checked against tabulated enthalpies (of metal halides, carbonyls and RuO₄), all four methods put the way from the gaseous precursor to the film too far uphill, by a mean 1.6 to 1.9 eV a molecule (47% to 57% of the mean size). Their spread doesn't show this error, and how it's shared among the steps is unknown.", "A random 162 steps were searched again on PET-MAD alone, about three times as hard and from another seed. In rev-vdW-DF2 its top was over 0.1 eV lower (about 14% of a typical barrier) in 24, and that much higher in 11. Only 10 of the lower ones were converged saddles that lead to the products, and those were at most 0.5 eV lower.", "As a test of the program alone, VASP made r²SCAN+rVV10 single points on the same structures for 1099 steps of smaller fragments without spin. Its barriers differed from our DFT code's by a mean 0.004 eV (0.6% of their mean size), and by at most 0.03."], "outcome": "On the lowest proposed path DFT couldn't converge this step's saddle, so the barrier is only an estimate, which may be too high or too low. The top is no stationary point: DFT relaxed it with its reacting coordinates held where PET-MAD's path was highest, and with springs on any other bond within the adsorbate that was about to part. Its distances from the slab were held too, as a first relaxation slid away from that point or was otherwise unsound. ", "reaction_energy_eV": {"rev-vdW-DF2": -0.05, "r²SCAN+rVV10": 0.08, "optB88-vdW": -0.15, "RPBE": -0.27, "range": "0.35 eV, 255% of their mean size (0.23 eV without RPBE)", "signs": "differ"}, "in_rev-vdW-DF2": {"apart": {"Al(C2H5)3*": "Al to 3 Al; C to 1 Al (×2); H to 1 Al", "NiCl2*": "Ni to 4 Al and 1 Ni; Cl to 1 Al (×2)", "Al(C2H5)3Cl*": "C to 1 Al; Cl to 1 Al", "NiCl*": "Ni to 4 Al and 1 Ni; Cl to 1 Al"}, "at_the_top": {"bonds_to_the_slab_Å": {"Al1–Al(s)": [2.65, 3.1, 3.15], "C2–Al(s)": [2.07], "H18–Al(s)": [1.93], "Ni23–Al(s)": [2.34, 2.35, 2.44, 2.49], "Ni23–Ni(s)": [2.72], "Cl24–Al(s)": [2.27], "Cl25–Al(s)": [2.3]}, "own_bonds_Å": {"Al1–C2": 2.42, "C2–C5": 1.53, "Al1–C9": 2.0, "C9–C12": 1.54, "Al1–C16": 2.06, "C16–C19": 1.53, "Ni23–Cl25": 2.29}, "bader_charge_e": "not given, as its basins were doubtful", "work_function_eV": {"clean": 4.24, "with_it": 4.22}, "d_band_centre_of_the_bonded_atoms_when_clean_eV": -1.97, "largest_move_of_a_slab_atom_Å": 0.2, "wavenumbers_cm-1": "46i 24 45 51 52 69 91 105 108 113 125 129 142 150 163 167 182 193 201 224 242 249 261 261 280 283 325 407 461 529 556 565 604 852 883 912 931 934 952 981 989 991 1137 1148 1155 1171 1222 1251 1351 1356 1357 1367 1393 1409 1420 1428 1433 1444 1448 1455 2541 2839 2858 2888 2892 2923 2924 2935 2938 2955 2974 2978 2980 3003 3015", "structure_Å": "Al1 0.00 0.00 2.33; C2 0.51 -2.37 2.24; H3 1.00 -1.69 2.97; H4 1.28 -3.17 2.27; C5 -0.79 -2.93 2.82; H6 -0.72 -3.09 3.91; H7 -1.02 -3.92 2.38; H8 -1.66 -2.29 2.62; C9 -0.87 -0.05 4.13; H10 -1.88 -0.47 4.05; H11 -0.28 -0.80 4.70; C12 -0.93 1.25 4.95; H13 -1.70 1.94 4.57; H14 0.02 1.81 4.94; H15 -1.17 1.05 6.01; C16 1.98 0.53 2.50; H17 2.23 1.54 2.14; H18 2.57 -0.19 1.85; C19 2.59 0.33 3.88; H20 2.13 1.02 4.61; H21 2.44 -0.69 4.27; H22 3.68 0.52 3.89; Ni23 -1.35 5.98 1.28; Cl24 -1.26 3.08 2.16; Cl25 0.69 6.05 2.34; Al(s) 0.64 1.78 -0.13; Al(s) -1.34 -0.13 0.04; Al(s) 0.63 -2.21 0.18; Al(s) 2.75 -0.19 -0.08; Ni(s) -1.28 5.86 -1.43; Al(s) -3.35 5.93 0.06; Al(s) 0.76 5.92 0.04; Al(s) -1.35 3.83 0.03; Al(s) -1.40 7.91 -0.05"}}, "notes": ["Whatever has over nine atoms other than H is in a wider cell than the rest. Each energy is taken against its own cell's clean slab."], "run_times": ["a search for a fragment's poses with the learned potential PET-MAD (148 atoms): 3,417 s on 16 vCPUs (Intel Xeon).", "a search for a step's saddles with the learned potential PET-MAD (151 atoms): 4,767 s on 16 vCPUs (AMD EPYC).", "rev-vdW-DF2 search for a saddle and its ends in our DFT code, with the learned potential PET-MAD choosing the steps, 2 runs (151 atoms): 2,454 to 3,219 s each on 16 vCPUs (Intel Xeon).", "rev-vdW-DF2 relaxation of a slab in our DFT code (126 atoms): 69 s on 16 vCPUs (Intel Xeon).", "rev-vdW-DF2 single point on a slab in our DFT code, with a search for lower electronic states, 3 runs (126 to 151 atoms): 41 to 721 s each on 16 vCPUs (AMD EPYC).", "r²SCAN+rVV10 single point on a slab in our DFT code, with a search for lower electronic states, 2 runs (126 to 151 atoms): 311 to 322 s each on 16 vCPUs (AMD EPYC, Intel Xeon).", "optB88-vdW single point on a slab in our DFT code, with a search for lower electronic states, 2 runs (126 to 151 atoms): 101 to 259 s each on 16 vCPUs (AMD EPYC, Intel Xeon).", "RPBE single point on a slab in our DFT code, with a search for lower electronic states, 2 runs (126 to 151 atoms): 167 to 196 s each on 16 vCPUs (Intel Xeon).", "searches for saddles and their ends with a learned potential, and not DFT (151 atoms): 15 s on one shared H100.", "rev-vdW-DF2 relaxation of a held top in our DFT code, with the learned potential PET-MAD choosing the steps (151 atoms): 250 s on 16 vCPUs (Intel Xeon).", "rev-vdW-DF2 force constants of an adsorbate by finite differences in our DFT code, 5 runs (151 atoms): 984 to 1,672 s each on 16 vCPUs (AMD EPYC, Intel Xeon)."]}